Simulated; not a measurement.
{"formula": "Mn2TiS4", "space_group": "Imma", "property": "band gap", "method": {"name": "HSE06, without phonons or spin–orbit coupling", "program": "dft", "known_error": "In our tests HSE06 left no gap in two magnets that are measured to have one of about 1 eV or more."}, "notes": ["The calculation keeps the crystal's symmetry, so it could miss a gap that needs orbitals or charges to order, or atoms to pair.", "The remaining notes are on the crystal's structure and ground state.", "Without a U, r²SCAN can turn an insulating sulfide or selenide with moments into a metal, as r²SCAN did GaV₄S₈ in our tests, though most such metals had no gap in HSE06 either.", "r²SCAN can give a metal moments that are too large, or that the real one lacks, and can choose the wrong order."], "structure": {"cell": {"a": 7.146, "b": 7.213, "c": 10.526}, "sites": [["Mn", "4a", 0, 0, 0], ["Mn", "4e", 0, 0.25, 0.6155], ["Ti", "4c", 0.25, 0.25, 0.25], ["S", "8h", 0, 0.0156, 0.248], ["S", "8i", 0.2353, 0.25, 0.018]], "relaxed_in": "r²SCAN", "starting_structure": "a calculated one from the Alexandria database"}, "values": {"band_gap_eV": 0.0}, "ground_state": {"method": "r²SCAN", "program": "dft", "energy_above_hull_meV_per_atom": 37, "band_gap_eV": 0.0, "magnetic_order": "ferrimagnetic"}, "notes_on_the_results": {"notes": ["The valence and conduction bands overlap, by at least 0.07 eV.", "It isn't counted as a half-metal in HSE06: the spin of the negative moments has a gap of 0.50 eV, but the Fermi level lies at or beyond its upper edge."]}, "run_times": {"this_property": ["HSE06 single point with band energies (14 atoms, 4×4×4 k-mesh, bands at 8 k-points, spin-polarised): 94 s on 16 vCPUs (AMD EPYC).", "HSE06 single point with band energies (14 atoms, 4×4×4 k-mesh, bands at 8 k-points, spin-polarised): 63 s on 32 vCPUs (AMD EPYC).", "PBEsol+U single point, 2 runs (14 atoms, 2×2×2 k-mesh, spin-polarised): 4 to 5 s each on 4 vCPUs (AMD EPYC).", "PBEsol+U search for the lowest filling of the orbitals (14 atoms, 2×2×2 k-mesh, spin-polarised, light settings): 4 s on 4 vCPUs (AMD EPYC).", "Together these used 60 vCPU-minutes."]}}